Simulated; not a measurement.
{"formula": "BaYCuS3", "space_group": "Cmcm", "property": "pair of antisites", "of": {"defect": "Ba and Y on each other's sites", "charge": 0}, "method": {"name": "r²SCAN supercell, relaxed in a fixed cell", "program": "dft", "known_error": "It wasn't checked against measurement; in our tests larger cells changed it by up to 0.52 eV, and may change it by more where the two atoms aren't neighbours or leave their sites."}, "notes": ["Two nearby atoms of unlike elements, from among Ba, Cu and Y, were exchanged in a supercell of 60 atoms that repeats every 10.2 Å, and all atoms were relaxed in the fixed cell.", "Only the neutral defect was calculated, though in a crystal with a gap a charged one may cost less.", "The remaining notes are on the crystal's structure and ground state.", "r²SCAN puts Cu's and Ag's filled d levels too high, so such a compound's gap is typically 0.6 to 1.1 eV too narrow, and can close."], "values": {"energy_to_exchange_two_nearby_atoms_eV": 2.67}, "structure": {"cell": {"a": 4.012, "b": 13.524, "c": 10.242}, "sites": [["Ba", "4c", 0, 0.256, 0.25], ["Y", "4a", 0, 0, 0], ["Cu", "4c", 0, 0.5322, 0.25], ["S", "4c", 0, 0.9347, 0.25], ["S", "8f", 0, 0.3687, 0.5644]], "relaxed_in": "r²SCAN", "starting_structure": "a calculated one from the Materials Project"}, "ground_state": {"method": "r²SCAN", "program": "dft", "energy_above_hull_meV_per_atom": 0, "magnetic_order": "none"}, "notes_on_the_results": {"notes": ["The cheapest pair that stays exchanged is Ba–Y (4.63 Å), whose exchange takes 2.67 eV.", "The mean distance to the atoms that were nearest to each site goes from 3.20 to 2.92 Å with Y on Ba's site (6 S, which end at 2.69 to 3.34 Å) and from 2.74 to 3.00 Å with Ba on Y's site (6 S). Those atoms are each site's nearest before the swap, and needn't be so afterwards. The distances that shorten by 0.4 Å or more, to under 3.6 Å, are 1 S–Y from 3.14 to 2.69 Å, 1 Cu–Cu from 4.01 to 3.57 Å, 1 S–S from 3.90 to 3.50 Å and 1 S–S from 4.01 to 3.55 Å. One S atom moves by 0.7 Å.", "The crystal's gap in r²SCAN is 1.41 eV, and the swap leaves no level deep in it, and no free electrons or holes.", "A learned potential (PET-OMat) gave DFT its first guesses, and found no other low minimum by pushing the atoms around this pair, leaving aside any in which it goes back. Also relaxed: Ba–Y (4.31 Å), 0.38 eV higher; Cu–Y (3.28 Å) from its first guess, 0.45 eV higher; Cu–Y (3.28 Å) from a pushed guess, 0.65 eV higher; Ba–Cu (5.48 Å) from a pushed guess, 2.99 eV higher; Ba–Cu (5.48 Å) from its first guess, 3.39 eV higher; Ba–Cu (5.87 Å) from a pushed guess, 3.79 eV higher. Ba–Cu (3.63 Å) and Ba–Cu (3.73 Å) don't count, since on relaxing one of the two atoms goes back to its own site."]}, "run_times": {"this_property": ["The learned potential PET-OMat, relaxations of a supercell with an antisite pair, 2 runs (60 atoms): 57 s (5 defect positions) and 66 s (2 defect positions) on 16 vCPUs.", "r²SCAN relaxation in a fixed cell, 10 runs (60 atoms, 6 k-points): from 59 s (5 steps) to 5.7 min (21 steps) on 4 vCPUs, summing to 26 min.", "r²SCAN relaxation in a fixed cell (60 atoms, 6 k-points, 4 steps): 30 s on 16 vCPUs (AMD EPYC).", "r²SCAN single point, 11 runs: from 8 s (12 atoms, 30 k-points) to 7.9 min (60 atoms, 6 k-points, spin-polarised) on 4 vCPUs, summing to 29 min.", "r²SCAN single point, 4 runs (60 atoms, 6 k-points, spin-polarised): 4 s each on one H100 GPU, summing to 17 s.", "r²SCAN single point, 7 runs (60 atoms): from 35 s to 44 s (both of those: 6 k-points, spin-polarised) on 16 vCPUs (AMD EPYC), summing to 4.6 min.", "Together these used 5.6 vCPU-hours and 17 s of an H100.", "Its runs, timed or not, include those on the perfect crystal."]}}